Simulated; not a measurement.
{"formula": "La2MgN", "space_group": "R3m", "property": "relaxed structure and formation energy", "method": {"name": "r²SCAN+rVV10", "program": "dft"}, "notes": ["A learned potential took the relaxation's first steps, and DFT finished it. No distortion of lower symmetry was looked for, except any that an order of spins or orbitals brings, so the crystal may be unstable against one.", "The hull is built from a list of measured and predicted phases of these elements, in the same method. Most of those were relaxed by a learned potential and then loosely by DFT, which in a few left the potential's cell as it was.", "The states at the Fermi level are averaged over about 0.1 eV.", "A label such as La1 counts that element's sites, in the structure's order.", "The formation energy is relative to double hcp La, hcp Mg and N₂ molecules.", "Our list of phases has no other structure of this formula, so none was compared.", "r²SCAN+rVV10 can give a metal moments that are too large, or that the real one lacks, and can choose the wrong order."], "caution": "Some of these results are doubtful; see the notes after them.", "values": {"formation_energy_eV_per_atom": -0.771, "energy_above_hull_meV_per_atom": 103, "cohesive_energy_eV_per_atom": 4.54, "band_gap_eV": 0.0, "states_at_fermi_level_per_eV_per_atom": 0.37, "unenhanced_sommerfeld_coefficient_mJ_per_K2_per_mol_of_atoms": 0.88, "density_g_per_cm3": 5.04, "volume_Å3_per_atom": 26.06, "magnetic_order": "ferromagnetic", "kind_of_order_is_decided_in_this_method": false, "net_moment_μB_per_formula_unit": 0.74, "dimensions_of_bonding": 3, "is_polar": true, "nearest_neighbours_Å": {"La–N": 2.54, "Mg–Mg": 3.66}, "neighbours": {"La1": "3 N at 2.54 Å, 9 La (3 at 3.56 and 6 at 3.66 Å) and 3 Mg at 3.71 Å", "La2": "3 N at 2.58 Å, 9 La (3 at 3.56 and 6 at 3.66 Å) and 3 Mg at 3.70 Å", "Mg": "6 Mg at 3.66 Å and 6 La (3 at 3.70 and 3 at 3.71 Å) [anticuboctahedron]", "N": "6 La (3 at 2.54 and 3 at 2.58 Å) [NLa₆ octahedron]"}, "lowest_mixture_of_other_formulas": [{"formula": "La3MgN", "space_group": "Pm-3m", "share_of_atoms": 0.398, "formation_energy_eV_per_atom": -0.729, "structure_is_from": "Alexandria"}, {"formula": "La6N5", "space_group": "C2/m", "share_of_atoms": 0.375, "formation_energy_eV_per_atom": -1.466, "structure_is_from": "Alexandria"}, {"formula": "LaMg3", "space_group": "Fm-3m", "share_of_atoms": 0.227, "formation_energy_eV_per_atom": -0.147, "structure_is_from": "the Materials Project"}], "energy_above_that_mixture_meV_per_atom": 103}, "structure": {"cell": {"a": 3.665, "c": 26.881}, "sites": [["La", "3a", 0, 0, 0], ["La", "3a", 0, 0, 0.2266], ["Mg", "3a", 0, 0, 0.4469], ["N", "3a", 0, 0, 0.6146]], "relaxed_in": "r²SCAN+rVV10", "before_relaxation": {"source": "a calculated one from the Alexandria database", "space_group": "R3m", "cell": {"a": 3.653, "c": 27.221}, "sites": [["La", "3a", 0, 0, 0], ["La", "3a", 0, 0, 0.2286], ["Mg", "3a", 0, 0, 0.4487], ["N", "3a", 0, 0, 0.6148]]}}, "notes_on_the_results": {"notes": ["Through its 3 N, each La shares edges with 3 La, and corners with 9 La (La–N–La 91 to 179°). That count leaves out Mg.", "The magnetic order is undecided, since no order with opposed spins was tried."], "on_the_method": {"known_error": "On compounds with a large volume per atom in our tests, it missed measured formation enthalpies by 0.06 eV per atom and volumes by 1.7% on average. Its competing phases and elements may have used any of our builds. Put on one zero, their energies agreed within 0.13 meV per atom in nine of ten, but about one magnetic run in fifty ended in another state."}}, "run_times": {"relaxation_and_ground_state": ["The learned potential PET-MAD, first guess at the structure, which DFT may not use (4 atoms): 15 s on 4 vCPUs (AMD EPYC).", "r²SCAN+rVV10 single point, 4 runs (4 atoms): from 7 s (100 k-points, spin-polarised) to 27 s (432 k-points, spin-polarised, light settings) on 4 vCPUs, summing to 69 s.", "r²SCAN+rVV10 relaxation, 3 runs (4 atoms): from 24 s (2,700 k-points, 5 steps) to 80 s (2,700 k-points, spin-polarised, 5 steps) on 16 vCPUs (Intel Xeon), summing to 2.2 min.", "r²SCAN+rVV10 relaxation (4 atoms, 432 k-points, 5 steps): 9 s on 4 vCPUs (AMD EPYC).", "r²SCAN+rVV10 single point with band energies (4 atoms, 2,700 k-points, bands at 267 k-points, spin-polarised): 49 s on 16 vCPUs (Intel Xeon).", "Together these used 54 vCPU-minutes."]}}